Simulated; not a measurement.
{"formula": "CaIrPt", "space_group": "Imma", "property": "Bader charges", "method": {"name": "r²SCAN, with Bader's analysis of the density", "program": "our DFT code", "known_error": "In our tests on over 100 crystals, our DFT code's and VASP's mean charges of an element differed by 0.01 e in the median, and by about 0.3 e at most, in perchlorates, where our DFT code's match a calculation with all the electrons."}, "notes": ["A Bader charge is not an oxidation state: in a salt it's usually smaller, and in an alloy it also counts how the atoms share the space.", "Our own script averages the atoms' charges, and gives any maximum of the density on a bond between two like atoms of a non-metal or metalloid to those atoms.", "Electrons between the atoms, as in an electride, count as an atom's unless the density has a maximum there.", "The values leave out spin–orbit coupling."], "caution": "The crystal's structure or ground state is in some doubt; see the notes after the results.", "values": {"mean_charges_e": {"Ca": 1.4, "Ir": -0.66, "Pt": -0.74}, "mean_basin_volumes_Å3": {"Ca": 12.4, "Ir": 21.0, "Pt": 21.1}}, "structure": {"cell": {"a": 5.264, "b": 5.384, "c": 7.692}, "sites": [["Ca", "4e", 0, 0.25, 0.6221], ["Ir", "4c", 0.25, 0.25, 0.25], ["Pt", "4a", 0, 0, 0]], "relaxed_in": "r²SCAN", "starting_structure": "a calculated one from the Alexandria database"}, "ground_state": {"method": "r²SCAN", "program": "our DFT code", "energy_above_hull_meV_per_atom": 10, "magnetic_order": "ferromagnetic", "kind_of_order_is_decided_in_this_method": false}, "notes_on_the_results": {"notes": ["The remaining notes are on the crystal's structure and ground state.", "The magnetic order is undecided, since the lowest states are too close to rank with confidence. DFT often gives a metal weak moments that the real one lacks, so this one's may not be real.", "The moments vanish in a run with spin–orbit coupling, so the magnetic order that is given may exist only without it."]}, "run_times": {"this_property": ["Our DFT code, r²SCAN single point with Bader charges (6 atoms, 10×10×10 k-mesh, spin-polarised): 33 s on 16 vCPUs (AMD EPYC)."]}}